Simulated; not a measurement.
{"formula": "BaO", "space_group": "Fm-3m", "property": "the optical frequencies, with the atoms that move in each", "method": {"name": "lattice dynamics at Γ, starting from the crystal as relaxed in PBE+D3", "program": "our DFT code", "run_in": "PBE+D3", "as_run": ["Our DFT code calculated the vibrations at Γ by perturbation theory in PBE+D3, for the relaxed crystal."], "in_general": "The harmonic frequencies at the zone centre of the primitive cell are calculated in the ground state's own method and magnetic order, for a metal or an insulator. They leave out the longitudinal shift, anharmonicity and the rest of the zone, so they can't show that a crystal is stable. Against 15 or more crystals' measurements, r²SCAN's and HSE06's highest frequency was typically 2 or 3% off, more if soft. Our DFT code gives the force constants, or VASP the forces on displaced atoms, from which our own scripts take them. The scripts impose the crystal's symmetry and the acoustic sum rule, and find the modes."}, "notes": ["Our DFT code calculated the vibrations at Γ by perturbation theory in PBE+D3, for the relaxed crystal."], "values": {"lowest_optical_vibration_at_Γ_in_cm⁻¹": 88, "highest_vibration_at_Γ_without_the_longitudinal_shift_in_cm⁻¹": 88}, "structure": {"cell": {"a": 5.529}, "sites": [["Ba", "4a", 0, 0, 0], ["O", "4b", 0.5, 0.5, 0.5]], "relaxed_in": "PBE+D3", "starting_structure": "a measured one from the Crystallography Open Database"}, "notes_on_the_results": {"notes": ["Optical vibrations at Γ in cm⁻¹: 88 (×3). Its kinetic energy is 90% O and 10% Ba. In a polar crystal these are the transverse frequencies.", "Each element's frequency in cm⁻¹, if one of its atoms moved in every primitive cell, all in step, with the other atoms held, as a root mean square over sites and directions: Ba 28 and O 83. That leaves out the forces between an atom and its own copies, the nearest 3.9 Å away, so an atom that moved alone could be far faster. The root mean square of all the frequencies at Γ, with the three acoustic ones as zero, is 62 cm⁻¹."]}, "run_times": {"this_calculation": ["Our DFT code, PBE+D3 DFPT Γ-point phonons with their ground state (2 atoms, 7×7×7 k-mesh): 2 s on 4 vCPUs (Intel Xeon)."]}}